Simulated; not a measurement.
{"formula": "LaIr2B2C", "space_group": "I4/mmm", "property": "electric field gradients and quadrupole couplings", "method": {"name": "r²SCAN", "program": "dft", "known_error": "These runs use's own PAW data, which differ from the ground state's."}, "notes": ["The gradients are for atoms at rest. Vzz is the tensor's principal value of largest size. A coupling is the size of eQVzz/h, for the isotope's tabulated quadrupole moment Q (Stone, IAEA, INDC(NDS)-0833, 2021).", "Spin–orbit coupling is left out, which can move the gradients at and beside Ir. In our tests it moved some heavy elements' by next to nothing, and Bi's in Bi₂Se₃ by over half."], "caution": "Some of these results are doubtful; see the notes after them.", "values": {"sites": {"La": {"Vzz_1e21_V_per_m2": 1.2, "asymmetry": 0.0, "isotope": "139La", "quadrupole_coupling_size_MHz": 5.95, "highest_NQR_line_MHz": 1.28}, "Ir": {"Vzz_1e21_V_per_m2": 36.4, "asymmetry": 0.0, "Vzz_axis": "along c", "isotope": "191Ir", "quadrupole_coupling_size_MHz": 717, "highest_NQR_line_MHz": 359}, "B": {"Vzz_1e21_V_per_m2": -1.25, "asymmetry": 0.0, "isotope": "11B", "quadrupole_coupling_size_MHz": 1.23, "highest_NQR_line_MHz": 0.614}, "C": {"Vzz_1e21_V_per_m2": -2.39, "asymmetry": 0.0}}}, "structure": {"cell": {"a": 3.875, "c": 10.494}, "sites": [["La", "2a", 0, 0, 0], ["Ir", "4d", 0, 0.5, 0.25], ["B", "4e", 0, 0, 0.3554], ["C", "2b", 0, 0, 0.5]], "relaxed_in": "r²SCAN", "starting_structure": "a calculated one from the Materials Project"}, "ground_state": {"method": "r²SCAN", "program": "dft", "energy_above_hull_meV_per_atom": 68, "magnetic_order": "none"}, "notes_on_the_results": {"notes": ["By Löwdin's projections in the DFT code, Ir's d orbitals hold 7.91 electrons, and dxy + dx²−y² − (dxz + dyz)/2 − dz² is −0.29, with z along the axis of Vzz. These counts move charge from anions to cations, so they compare only between sites with like neighbours, and to about 0.03 electron. A positive imbalance makes Vzz more positive, but uneven p orbitals, which aren't counted, often outweigh it.", "The gradient at Ir is less sure than the known error says.", "At La, B and C, a coarser mesh of k-points may change the gradient by up to a quarter, or by 0.04 × 10²¹ V/m² where it is small."]}, "run_times": {"this_property": ["r²SCAN single point with electric field gradients (6 atoms, 5,400 k-points): 17 s on 4 vCPUs (Intel Xeon).", "r²SCAN single point with electric field gradients on a coarser k-mesh as a check (6 atoms, 2,304 k-points): 9 s on 4 vCPUs (AMD EPYC).", "r²SCAN single point (6 atoms, 1,125 k-points): 5 s on 4 vCPUs (AMD EPYC).", "Together these used 2.1 vCPU-minutes."]}}